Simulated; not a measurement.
{"formula": "NbCo2Cu", "space_group": "P4/mmm", "property": "Bader charges", "method": {"name": "r²SCAN, with Bader's analysis of the density", "program": "our DFT code", "known_error": "In our tests on over 100 crystals, our DFT code's and VASP's mean charges of an element differed by 0.01 e in the median, and by about 0.3 e at most, in perchlorates, where our DFT code's match a calculation with all the electrons."}, "notes": ["A Bader charge is not an oxidation state: in a salt it's usually smaller, and in an alloy it also counts how the atoms share the space.", "Our own script averages the atoms' charges, and gives any maximum of the density on a bond between two like atoms of a non-metal or metalloid to those atoms.", "Electrons between the atoms, as in an electride, count as an atom's unless the density has a maximum there.", "The remaining notes are on the crystal's structure and ground state.", "r²SCAN puts the magnetic metals Cr, Fe and Co too low in energy beside many of their compounds, so one that has been made can seem unstable, most of all where that element is among its competing phases.", "r²SCAN can give a metal moments that are too large, or that the real one lacks, and can choose the wrong order."], "values": {"mean_charges_e": {"Nb": 1.14, "Co": -0.41, "Cu": -0.31}, "mean_basin_volumes_Å3": {"Nb": 12.6, "Co": 12.3, "Cu": 11.9}}, "structure": {"cell": {"a": 3.828, "c": 3.344}, "sites": [["Nb", "1a", 0, 0, 0], ["Co", "2e", 0, 0.5, 0.5], ["Cu", "1c", 0.5, 0.5, 0]], "relaxed_in": "r²SCAN", "starting_structure": "a calculated one from the Alexandria database"}, "ground_state": {"method": "r²SCAN", "program": "our DFT code", "energy_above_hull_meV_per_atom": 112, "magnetic_order": "antiferromagnetic"}, "run_times": {"this_property": ["Our DFT code, r²SCAN single point with Bader charges (8 atoms, 2,250 k-points, spin-polarised): 57 s on 16 vCPUs (AMD EPYC)."]}}